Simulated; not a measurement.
{"formula": "ZrSe2", "space_group": "P-3m1", "property": "spin–orbit splittings at the band edges", "method": {"name": "r²SCAN with spin–orbit coupling", "program": "dft", "known_error": "In our tests on 11 semiconductors with no atom heavier than tellurium, r²SCAN's split-off energies were typically 5% under the measured ones (in Carrier and Wei, arXiv:cond-mat/0403409), while its gaps are usually too narrow, and its spin splittings have had only one test against measurement (Sakano et al., arXiv:1205.3005)."}, "notes": ["The bands, and so the gap, were made self-consistent with spin–orbit coupling, with no atom moved.", "The crystal has an inversion, which with time reversal keeps every level twofold, so no band's spins are split."], "caution": "The crystal's structure or ground state is in some doubt; see the notes after the results.", "structure": {"cell": {"a": 3.788, "c": 6.183}, "sites": [["Zr", "1a", 0, 0, 0], ["Se", "2d", "1/3", "2/3", 0.2537]], "relaxed_in": "r²SCAN+rVV10", "starting_structure": "a calculated one from the Materials Project"}, "values": {"r²SCAN_gap_without_the_coupling_eV": 0.61, "r²SCAN_gap_with_the_coupling_eV": 0.48, "valence_top_at": "Γ", "conduction_bottom_at": "L", "valence_split_off_energy_eV": 0.47, "valence_spin_splitting_meV": 0, "valence_spin_splitting_coefficient_α_eV_Å": 0, "conduction_spin_splitting_meV": 0, "conduction_spin_splitting_coefficient_α_eV_Å": 0}, "measured": ["Measured: band gap 1.12 eV (single crystal, optical absorption).", "Measured: band gap 1.2 eV (1T)."], "ground_state": {"method": "r²SCAN+rVV10", "program": "dft", "energy_above_hull_meV_per_atom": 0, "magnetic_order": "none"}, "notes_on_the_results": {"notes": ["Without the coupling, the valence edge at Γ has three levels within 58 meV. With it, the second pair of levels there lies 36 meV lower than the first, and the third 491 meV lower. That fits one threefold level which the crystal field has split, with a split-off energy of 470 meV, though the levels' orbitals weren't examined.", "Without the coupling, the conduction edge isn't a threefold level that lies clear of the other bands, so it gets no split-off energy.", "The remaining notes are on the crystal's structure and ground state.", "At its size, the gap in r²SCAN+rVV10 is typically 20 to 40% too narrow, by our tests, and can be under half the real one."]}, "run_times": {"this_property": ["r²SCAN single point, 2 runs (3 atoms): 1 s (144 k-points) and 2 s (576 k-points) on 4 vCPUs (AMD EPYC).", "r²SCAN single point with band energies, 3 runs (3 atoms, 320 k-points): from 2 s (bands at 33 k-points) to 4 s (bands at 12 k-points) on 4 vCPUs, summing to 9 s.", "r²SCAN+SOC single point with band energies (3 atoms, 240 k-points, with a search for the band edges): 22 s on 4 vCPUs (AMD EPYC).", "Together these used 2.3 vCPU-minutes."]}}